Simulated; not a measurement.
{"formula": "LaPN2", "space_group": "C2/c", "property": "lattice thermal conductivity", "of": {"temperature_K": 300}, "method": {"name": "the phonons' Boltzmann equation with three-phonon, four-phonon and isotope scattering, and wave-like tunnelling between branches, on forces from r²SCAN", "program": "The DFT code, phono3py 4.13 and FourPhonon 1.3, with our own scripts for the force constants", "known_error": "In our test of r²SCAN near 300 K on 44 crystals that are bonded in three dimensions, it lay typically 13% above single crystals' measured values and 50% above polycrystals', and one in ten was off by a factor of 2."}, "notes": ["The crystal is taken as perfectly ordered, and any mixing of its elements on one kind of site, as in a solid solution, would usually lower the conductivity, and greatly if their masses differ widely.", "The conductivity is a mean over directions, for the perfect lattice as it is at 0 K, whether or not that survives to this temperature.", "The force constants were fitted to the forces in 178 randomly displaced supercells, with Born charges found by perturbation theory with r²SCAN.", "The strongest bonds set the cubic forces' share, which says little of a loosely held atom.", "The carriers' medians are weighted by the heat that each mode carries, and that of the free path needn't be the product of the other two. These medians follow whichever modes still carry the heat, so more scattering can raise them.", "Branches are counted from the lowest at each wavevector.", "The phonons' mesh has 1,458 wavevectors, and a listed mode's share of the heat is that of all its equivalent wavevectors together. The modes nearest Γ also stand for the longer waves that the mesh misses, so their shares, and those of the lowest frequencies, depend on the mesh. The four-phonon rates are sampled at random, so the lifetime and share of a mode that is scattered mostly that way can be far off.", "Tunnelling between branches is in the conductivity, and is left out of the shares of the heat and of the medians.", "Wavevectors q are in the reciprocal axes of the conventional cell."], "caution": "Some of these results are doubtful; see the notes after them.", "values": {"conductivity_W_per_m_K": 4.9, "conductivity_by_axis_W_per_m_K": {"a": 5.2, "b": 4.2, "c": 6.0}, "principal_conductivities_W_per_m_K": [4.2, 4.2, 6.2], "isotopically_pure_conductivity_W_per_m_K": 4.9, "conductivity_in_100_nm_grains_W_per_m_K": 3.4, "conductivity_by_axis_within_one_100_nm_grain_W_per_m_K": {"a": 3.7, "b": 3.1, "c": 3.9}, "frequency_below_which_heat_is_carried_in_100_nm_grains_cm-1": {"50%": 68, "90%": 210}, "percent_of_heat_by_the_lowest_three_branches_in_100_nm_grains": 70, "lattice_thermal_diffusivity_mm2_per_s": 2.7, "isochoric_heat_capacity_MJ_per_m3_K": 1.83, "heat_carriers": {"median_free_path_nm": 27, "median_speed_km_per_s": 2.5, "median_lifetime_ps": 8.9, "percent_of_heat_capacity_that_carries_half_the_heat": 1.4}, "frequency_below_which_heat_is_carried_cm-1": {"50%": 55, "90%": 145}, "percent_of_heat_by_frequency_cm-1": {"0 to 50": 47, "50 to 100": 35, "100 to 150": 9, "150 to 200": 2, "200 to 250": 2, "250 to 300": 2, "over 300": 4}, "percent_of_heat_by_branch": {"1": 24, "2": 29, "3": 26, "4": 5, "5": 5, "6": 1, "7 to 24": 10}, "modes_that_carry_the_most_heat": [{"branch": 3, "at": "q = (0, 0, 1/9)", "equivalent_wavevectors": 2, "frequency_cm-1": 31, "speed_km_per_s": 5.5, "lifetime_ps": 75, "percent_of_heat": 3.4}, {"branch": 3, "at": "q = (1/9, 0, −1/9)", "equivalent_wavevectors": 2, "frequency_cm-1": 43, "speed_km_per_s": 6.7, "lifetime_ps": 32, "percent_of_heat": 2.2}, {"branch": 2, "at": "q = (0, 0, 1/9)", "equivalent_wavevectors": 2, "frequency_cm-1": 16, "speed_km_per_s": 2.7, "lifetime_ps": 200, "percent_of_heat": 2.1}, {"branch": 3, "at": "q = (1/9, 0, 0)", "equivalent_wavevectors": 2, "frequency_cm-1": 30, "speed_km_per_s": 5.6, "lifetime_ps": 34, "percent_of_heat": 1.6}, {"branch": 2, "at": "q = (1/9, 0, 0)", "equivalent_wavevectors": 2, "frequency_cm-1": 17, "speed_km_per_s": 2.9, "lifetime_ps": 130, "percent_of_heat": 1.6}, {"branch": 3, "at": "q = (0, 1/9, 1/9)", "equivalent_wavevectors": 4, "frequency_cm-1": 40, "speed_km_per_s": 4.8, "lifetime_ps": 25, "percent_of_heat": 1.5}, {"branch": 3, "at": "q = (1/9, 1/9, −1/9)", "equivalent_wavevectors": 4, "frequency_cm-1": 48, "speed_km_per_s": 5.8, "lifetime_ps": 16, "percent_of_heat": 1.5}, {"branch": 1, "at": "q = (1/9, 1/9, 0)", "equivalent_wavevectors": 4, "frequency_cm-1": 21, "speed_km_per_s": 2.7, "lifetime_ps": 68, "percent_of_heat": 1.3}], "heat_capacity_weighted_anharmonic_linewidth_percent_of_frequency": 2.4, "cubic_forces_at_classical_thermal_displacements_percent_of_harmonic": 17, "four_phonon_percent_of_heat_carrying_phonons_scattering": 21, "tunnelling_percent_of_conductivity": 4}, "structure": {"cell": {"a": 7.014, "b": 6.366, "c": 6.986, "beta": 116.06}, "sites": [["La", "4e", 0, 0.1502, 0.25], ["P", "4e", 0, 0.656, 0.25], ["N", "8f", 0.1208, 0.2094, 0.6435]], "relaxed_in": "r²SCAN", "starting_structure": "a calculated one from the Open Quantum Materials Database"}, "ground_state": {"method": "r²SCAN", "program": "dft", "energy_above_hull_meV_per_atom": 203, "magnetic_order": "none"}, "notes_on_the_results": {"notes": ["The direction of the lowest principal value lies 20° from the normal to b and c.", "The conductivity would be 45% higher without four-phonon scattering, and unchanged in the relaxation-time approximation. The rise without four-phonon scattering is more than those collisions' share suggests, partly since it rests on modes with little other scattering, which are sampled coarsely.", "Our own correction for the longest sound waves, which phono3py's mesh samples poorly, gives 11% of the conductivity.", "The grains' walls are taken to scatter every phonon. The conductivity in grains includes 0.18 W/(m K) of tunnelling, which was calculated again with the walls' scattering added to the modes' widths. The values by axis within one grain include tunnelling.", "Tunnelling isn't calculated again for the mean values without four-phonon scattering and with one isotope of each element, but is held at 0.18 W/(m K).", "By the fitted force constants, the lowest optical mode at Γ is 87 cm⁻¹, moving the atoms mostly along a, with 71% of its kinetic energy on La and 23% on P; and the lowest mode of the waves that double the cell, at q = (0, 0, 1/2), is 47 cm⁻¹, with 75% of its kinetic energy on La, 13% on P and 11% on N. A mode can be low because its atoms are heavy, so these shares needn't show which atom is held most loosely.", "A separate calculation of its harmonic spectrum, by frozen waves, found no imaginary mode at its own wavevectors.", "The remaining notes are on the crystal's structure and ground state.", "At its size, the gap in r²SCAN is typically 20 to 40% too narrow, by our tests, and can be under half the real one."]}, "run_times": {"this_property": ["Drawing of randomly displaced supercells: 2 s on 4 vCPUs (AMD EPYC).", "r²SCAN single point, 102 runs: from 12 s (24 atoms, 16 k-points) to 22 s (32 atoms, 12 k-points) on 4 vCPUs (AMD EPYC), summing to 29 min.", "r²SCAN single point, 80 runs: from 7 s (40 atoms, 12 k-points) to 18 s (40 atoms, 3×3×3 k-mesh) on 16 vCPUs (AMD EPYC), summing to 13 min.", "r²SCAN DFPT permittivity and Born charges with their ground state (8 atoms, 128 k-points, further k-points of its own for the field's response): 11 s on 16 vCPUs (AMD EPYC).", "phono3py and FourPhonon, phonon Boltzmann transport with three-phonon scattering and randomly sampled four-phonon processes, after a fit of force constants to given forces (8 atoms, 1,458 three-phonon q-points): 5.8 min on 16 vCPUs (AMD EPYC).", "Together these used 7.1 vCPU-hours."]}}